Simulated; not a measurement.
{"formula": "Y6C3S", "space_group": "P2_1/m", "property": "magnetic ground state among collinear orders", "method": {"name": "r²SCAN", "program": "dft", "known_error": "On metals with no moment on V to Ni or in an f shell in our tests, it told rightly whether a magnet has a net moment or is an antiferromagnet in 4 of 7, gave moments to 7 of 18 that have no magnetic order, and made weak magnets' moments several times too large. Its competing phases and elements may have used any of our builds. Put on one zero, their energies agreed within 0.13 meV per atom in nine of ten, but about one magnetic run in fifty ended in another state."}, "notes": ["The moments are spins alone, and a site's is that within a sphere whose radius is about 0.4 of its atom's shortest bond.", "A label such as Y3 counts that element's sites, in the structure's order.", "r²SCAN can give a metal moments that are too large, or that the real one lacks, and can choose the wrong order."], "caution": "Some of these results are doubtful; see the notes after them.", "structure": {"cell": {"a": 10.169, "b": 3.623, "c": 12.558, "beta": 113.43}, "sites": [["Y", "2e", 0.0143, 0.25, 0.2536], ["Y", "2e", 0.3463, 0.25, 0.934], ["Y", "2e", 0.4842, 0.25, 0.2282], ["Y", "2e", 0.6716, 0.25, 0.6066], ["Y", "2e", 0.8175, 0.25, 0.9019], ["Y", "2e", 0.8568, 0.25, 0.4223], ["C", "2e", 0.0007, 0.25, 0.6222], ["C", "2e", 0.2524, 0.25, 0.2492], ["C", "2e", 0.5831, 0.25, 0.9193], ["S", "2e", 0.3799, 0.25, 0.5817]], "relaxed_in": "r²SCAN", "starting_structure": "a calculated one from the Alexandria database"}, "values": {"magnetic_order": "ferromagnetic", "kind_of_order_is_decided_in_this_method": false, "net_moment_μB_per_formula_unit": 0.15, "magnetisation_T": 0.008, "site_moments_μB": {"Y3": [0.03, -0.03]}, "spin_polarisation_at_fermi_level_percent": -27, "list_of_orders": [{"order": "parallel spins", "energy_meV_per_magnetic_atom": -1.0}, {"order": "no moments", "energy_meV_per_magnetic_atom": 48}]}, "ground_state": {"method": "r²SCAN", "program": "dft", "energy_above_hull_meV_per_atom": 86}, "notes_on_the_results": {"notes": ["By their coarse meshes of k-points, the list's energies can be several meV off.", "The polarisation is averaged over about 0.1 eV, and is negative since it favours the minority spin.", "The magnetic order is undecided, since the lowest states are too close to rank with confidence. One of them has a net moment of 1.0 μB per formula unit, and the values are for another.", "No state is clearly lower than this one, of those found from seven collinear starts. The list's distances and energies, per magnetic atom, are from rougher runs with fewer k-points, on the structure relaxed from parallel spins. With the two compared states relaxed and with the full k-points, the best other state lies 42 meV per magnetic atom higher. One rougher run, whose opposed spins are slight within the atomic spheres, ended 1.0 meV per magnetic atom below parallel spins, and isn't counted among the other states. So parallel spins may lead by less or not at all. The atoms that count as magnetic here are 5/12 of the Y."]}}